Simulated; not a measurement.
{"material": "amorphous SiO₂/largely crystalline HfO₂ with an oxide layer of W, at 3.6×10¹⁴ cations/cm²", "family": "thinner and thicker dipole layers between amorphous silica and largely crystalline hafnia", "design": {"dopant": "W", "codopant": null, "share": 50, "cations": 4}, "added_cations_1e14_per_cm2": {"W": 3.63}, "method": "Learned potentials made this structure. NEP89 quenched the two films, and PET-MAD relaxed them, and then, with every mass set to 25 u, melted the middle of the stack at 5000 K, held it at 3200 K for 4.5 ps, cooled it to 1400 K in 9 ps and then to 100 K, and relaxed it. r²SCAN at 500 eV (PAW, Γ point, dipole correction) then relaxed it for up to 12 steps, towards 0.12 eV/Å. Atoms tagged 0 stayed where the potentials put them, and those tagged 2 moved as one body. The undoped stacks' and crystalline oxides' values were calculated beforehand in the DFT code, with the same PAW files. A threshold shift is the vacuum step of a blank, which is the same stack with a layer of HfO₂, less this stack's. The blank's layer has as many cations as this one. What HSE06 adds to the blank is taken from a blank with eight. No cell was tested for whether bonds still join the silica to the hafnia.", "check_against_measurements": "At this dose the method failed its check. With La, Al and Y, mean shifts from the blank were 0.165 V off, where predicting no shift gives 0.166, though the three came out in the measured order. From the stack with no layer, which wasn't the check's zero, they were 0.05 V off. The measured values were interpolated or scaled from other doses, and the other elements and quantities are unchecked at this one. No measured shift was compared for W.", "limits": "There is no silicon channel, gate metal or fixed charge, and the layer was put at the interface by hand. The potentials have no explicit long-range electrostatics. PET-MAD's energies favour large dipoles more than r²SCAN's do, so it probably exaggerates differences between layers. The slab's free faces can set its gap. The melt's height is fixed by an assumed volume for each oxide, which the added thickness mostly repeats.", "note": "This is one small glass. Its step scatters from glass to glass by 0.6 to 1.2 V, depending on the layer, so only the mean of many is a prediction. A state's shares are as the DFT code divides it among the atoms, and another division would give other shares.", "zero_of_the_shifts": "The blank only adds HfO₂ to HfO₂, which should shift nothing, yet its vacuum step lies 0.21 ± 0.05 V from that of the stack with no layer, for an unknown cause. So the zero of these shifts is unsure by about that much, and those from the blank were mostly more negative than the measured ones. This layer's mean shift is negative from the blank and positive from the stack with no layer, so the calculation doesn't show which way it moves a threshold.", "threshold_shift_of_all_cells_V": {"mean": -0.189, "standard_error": 0.075, "cells": 126, "mean_from_the_stack_with_no_layer": 0.023}, "r2SCAN": {"vacuum_step_hafnia_less_silica_eV": -0.978, "slab_gap_eV": 2.938, "highest_filled_state_shares": {"Si": 0.0, "O": 0.95, "Hf": 0.05, "W": 0.0}, "lowest_empty_state_shares": {"Si": 0.02, "O": 0.4, "Hf": 0.03, "W": 0.54}, "threshold_shift_V": -0.033, "largest_force_left_eV_per_angstrom": 0.219, "dopants": {"W": {"effective_coordination_number": 4.15, "oxygen_bond_angstrom": 1.811, "share_of_its_oxygens_on_Si": 0.41, "share_of_its_oxygens_on_Hf": 0.35}}, "Si_O_Si_bridges": 42, "oxygens_on_one_Si": 12, "O_O_bonds": 0}, "structure_from_the_learned_potentials": {"cell_angstrom": [10.5, 10.5, 28.0], "elements": "Si O Si Si Si O O O O Si O O Si O O O O O Si O O Si O O Si Si O Si O Si O O O O Si O O Si O Si O O O Si Si O Si Si Si O Si O O O Si O O O O O O O O Si O O O O O Si O O Hf O Hf O O O O O O Hf O O O Hf Hf O Hf O O Hf Hf Hf O O Hf O Hf O O Hf Hf Hf O Hf O O O Hf O O Hf Hf Hf O O O O O O Hf O O Hf O O O O O O O O O O Hf O O Hf Hf O O O O O O O W O O O O W W O O O O W O", "tags": "0000100111000100000111001101100111011011100001101100001110011011110010002212121222122121222221112111211221222211221221211221112222211111121111111111111111111111", "positions_angstrom": [[8.664, 9.329, 6.053], [10.185, 8.838, 5.992], [7.684, 6.596, 5.906], [7.259, 2.282, 8.332], [7.851, 8.815, 11.421], [2.057, 10.131, 5.974], [5.978, 1.662, 7.538], [2.419, 5.157, 11.093], [3.801, 9.272, 12.296], [2.75, 2.34, 8.912], [9.453, 3.037, 5.059], [3.985, 9.291, 7.449], [4.941, 5.082, 6.079], [10.26, 1.008, 10.127], [10.035, 4.465, 7.308], [1.264, 8.725, 8.038], [8.048, 9.364, 7.573], [1.68, 3.224, 8.105], [7.469, 8.053, 8.372], [5.211, 0.941, 11.898], [3.293, 7.646, 9.356], [4.441, 1.946, 12.962], [6.226, 5.941, 5.563], [8.746, 0.332, 5.442], [5.201, 4.341, 9.03], [3.864, 4.745, 11.637], [8.416, 2.32, 7.216], [8.812, 1.226, 10.815], [4.105, 3.157, 9.131], [5.539, 1.998, 5.992], [4.389, 0.881, 5.722], [1.872, 2.091, 15.632], [0.89, 7.139, 10.361], [7.73, 1.48, 9.651], [3.386, 0.126, 6.763], [2.212, 1.755, 10.335], [0.286, 4.788, 9.682], [2.026, 5.938, 5.926], [8.465, 10.325, 11.546], [5.077, 9.889, 11.473], [6.705, 3.726, 8.886], [6.88, 1.986, 5.069], [7.811, 8.13, 5.304], [4.512, 8.522, 8.75], [0.859, 4.606, 8.222], [8.94, 2.534, 11.831], [1.187, 0.575, 10.724], [1.22, 8.806, 6.416], [0.856, 5.584, 10.965], [4.984, 5.094, 10.476], [9.922, 4.499, 5.679], [8.8, 5.603, 5.284], [1.813, 5.718, 7.527], [5.887, 7.891, 8.232], [1.328, 3.559, 15.505], [10.474, 5.014, 12.17], [6.319, 8.971, 11.92], [4.932, 5.23, 7.682], [3.539, 5.602, 5.461], [1.752, 9.626, 10.302], [3.905, 3.199, 12.077], [0.9, 5.006, 5.163], [4.869, 9.656, 9.892], [1.751, 8.206, 9.497], [7.93, 8.216, 9.909], [8.559, 7.769, 12.406], [4.967, 3.49, 5.768], [1.839, 7.519, 5.673], [3.261, 1.078, 13.681], [8.409, 1.913, 5.645], [7.998, 6.759, 7.52], [3.024, 1.074, 8.007], [6.458, 5.388, 21.415], [7.57, 3.638, 21.125], [5.889, 9.047, 15.912], [10.291, 0.135, 20.927], [9.199, 9.37, 18.644], [7.901, 1.889, 22.939], [5.949, 5.374, 19.039], [5.092, 1.885, 22.891], [10.29, 3.631, 20.923], [3.794, 0.135, 22.514], [8.606, 4.248, 18.217], [2.322, 0.134, 21.122], [7.572, 0.14, 21.125], [2.296, 8.557, 17.331], [1.207, 1.885, 21.404], [0.805, 5.349, 19.2], [1.208, 8.885, 21.407], [2.65, 8.886, 22.936], [2.649, 1.888, 22.93], [9.046, 3.635, 22.512], [1.208, 5.384, 21.405], [10.232, 3.491, 18.779], [0.698, 3.994, 16.975], [1.067, 0.372, 12.362], [6.459, 8.889, 21.413], [1.195, 8.878, 19.248], [10.018, 7.441, 18.846], [9.194, 1.489, 18.498], [5.042, 0.138, 20.931], [5.217, 7.338, 18.822], [2.125, 5.496, 17.518], [9.046, 0.137, 22.514], [7.903, 5.386, 22.941], [6.241, 1.951, 15.735], [10.344, 1.886, 22.883], [5.093, 5.387, 22.89], [2.32, 7.135, 21.123], [6.456, 1.888, 21.414], [7.013, 0.192, 16.807], [2.473, 4.709, 15.371], [3.795, 7.134, 22.515], [3.792, 3.635, 22.514], [0.312, 0.234, 18.756], [10.289, 7.134, 20.923], [5.092, 8.885, 22.886], [1.676, 0.001, 17.266], [2.649, 5.385, 22.936], [1.115, 1.972, 19.318], [6.353, 8.99, 19.288], [9.048, 7.136, 22.515], [7.902, 8.892, 22.94], [6.457, 3.529, 17.023], [3.277, 0.73, 15.892], [3.27, 7.142, 18.501], [5.041, 7.136, 20.93], [10.344, 5.383, 22.88], [5.041, 3.635, 20.931], [2.321, 3.637, 21.118], [10.344, 8.88, 22.883], [8.208, 5.262, 13.215], [4.146, 9.37, 17.021], [6.08, 7.308, 17.049], [3.446, 4.251, 18.224], [7.328, 5.461, 17.297], [8.316, 6.783, 18.385], [7.57, 7.139, 21.13], [7.559, 0.186, 18.714], [5.156, 3.34, 18.562], [7.58, 8.457, 14.861], [0.733, 7.188, 17.29], [5.411, 2.608, 14.076], [4.562, 1.925, 16.972], [4.063, 5.625, 13.01], [10.167, 7.445, 14.643], [6.374, 1.794, 19.294], [2.231, 9.635, 13.175], [2.893, 6.958, 16.049], [4.848, 7.74, 14.57], [0.166, 3.662, 14.356], [8.164, 5.903, 15.562], [8.572, 7.093, 14.211], [9.179, 3.762, 13.25], [5.202, 0.227, 15.059], [5.224, 5.277, 15.623], [2.289, 9.53, 14.984], [1.487, 8.139, 12.873], [4.026, 6.163, 14.79], [8.154, 2.858, 14.396]]}, "structure_after_r2SCAN": {"cell_angstrom": [10.5, 10.5, 28.0], "elements": "Si O Si Si Si O O O O Si O O Si O O O O O Si O O Si O O Si Si O Si O Si O O O O Si O O Si O Si O O O Si Si O Si Si Si O Si O O O Si O O O O O O O O Si O O O O O Si O O Hf O Hf O O O O O O Hf O O O Hf Hf O Hf O O Hf Hf Hf O O Hf O Hf O O Hf Hf Hf O Hf O O O Hf O O Hf Hf Hf O O O O O O Hf O O Hf O O O O O O O O O O Hf O O Hf Hf O O O O O O O W O O O O W W O O O O W O", "tags": "0000100111000100000111001101100111011011100001101100001110011011110010002212121222122121222221112111211221222211221221211221112222211111121111111111111111111111", "positions_angstrom": [[8.664, 9.329, 6.053], [10.185, 8.838, 5.992], [7.684, 6.596, 5.906], [7.259, 2.282, 8.332], [7.965, 8.893, 11.368], [2.057, 10.131, 5.974], [5.978, 1.662, 7.538], [2.498, 5.191, 10.952], [3.968, 9.489, 12.23], [2.79, 2.364, 8.902], [9.453, 3.037, 5.059], [3.985, 9.291, 7.449], [4.941, 5.082, 6.079], [10.387, 1.118, 10.126], [10.035, 4.465, 7.308], [1.264, 8.725, 8.038], [8.048, 9.364, 7.573], [1.68, 3.224, 8.105], [7.469, 8.053, 8.372], [5.373, 1.145, 11.7], [3.3, 7.674, 9.383], [4.685, 2.147, 12.83], [6.226, 5.941, 5.563], [8.746, 0.332, 5.442], [5.241, 4.36, 9.007], [3.965, 4.951, 11.548], [8.416, 2.32, 7.216], [8.925, 1.296, 10.79], [4.145, 3.182, 9.113], [5.539, 1.998, 5.992], [4.389, 0.881, 5.722], [2.356, 2.61, 15.428], [0.924, 7.216, 10.414], [7.805, 1.51, 9.648], [3.386, 0.126, 6.763], [2.335, 1.8, 10.361], [0.291, 4.869, 9.666], [2.026, 5.938, 5.926], [8.661, 10.364, 11.499], [5.222, 10.065, 11.365], [6.736, 3.734, 8.864], [6.88, 1.986, 5.069], [7.811, 8.13, 5.304], [4.512, 8.522, 8.75], [0.859, 4.606, 8.222], [9.041, 2.588, 11.823], [1.288, 0.641, 10.756], [1.22, 8.806, 6.416], [0.944, 5.64, 10.92], [5.079, 5.219, 10.378], [9.922, 4.499, 5.679], [8.8, 5.603, 5.284], [1.813, 5.718, 7.527], [5.887, 7.891, 8.232], [1.604, 3.997, 15.338], [10.622, 5.044, 12.147], [6.456, 9.169, 11.861], [4.932, 5.23, 7.682], [3.539, 5.602, 5.461], [1.786, 9.687, 10.292], [4.072, 3.437, 12.07], [0.9, 5.006, 5.163], [4.929, 9.708, 9.825], [1.768, 8.265, 9.512], [7.972, 8.243, 9.882], [8.649, 7.8, 12.312], [4.967, 3.49, 5.768], [1.839, 7.519, 5.673], [3.53, 1.254, 13.56], [8.409, 1.913, 5.645], [7.998, 6.759, 7.52], [3.024, 1.074, 8.007], [6.95, 5.84, 21.243], [8.062, 4.09, 20.952], [6.333, 9.332, 15.797], [10.784, 0.588, 20.755], [9.695, 9.81, 18.519], [8.393, 2.341, 22.766], [6.365, 5.831, 18.905], [5.584, 2.337, 22.718], [10.782, 4.083, 20.75], [4.286, 0.587, 22.341], [8.945, 4.629, 18.328], [2.814, 0.586, 20.949], [8.064, 0.592, 20.953], [2.8, 8.945, 17.236], [1.699, 2.337, 21.232], [1.231, 5.805, 19.018], [1.7, 9.337, 21.234], [3.142, 9.338, 22.764], [3.141, 2.34, 22.758], [9.538, 4.087, 22.339], [1.7, 5.836, 21.233], [10.644, 3.897, 18.643], [1.044, 4.388, 16.838], [1.229, 0.463, 12.4], [6.951, 9.341, 21.241], [1.691, 9.319, 19.088], [10.526, 7.871, 18.674], [9.69, 1.918, 18.274], [5.534, 0.59, 20.758], [5.584, 7.842, 18.618], [2.54, 5.897, 17.348], [9.538, 0.59, 22.341], [8.395, 5.838, 22.768], [6.652, 2.264, 15.6], [10.836, 2.338, 22.711], [5.585, 5.839, 22.717], [2.813, 7.587, 20.95], [6.948, 2.34, 21.242], [7.473, 0.544, 16.62], [2.633, 5.229, 15.128], [4.287, 7.586, 22.342], [4.284, 4.087, 22.341], [0.789, 0.68, 18.616], [10.781, 7.586, 20.751], [5.584, 9.337, 22.714], [2.272, 0.468, 17.207], [3.141, 5.837, 22.763], [1.581, 2.422, 19.164], [6.876, 9.414, 19.107], [9.54, 7.588, 22.342], [8.394, 9.344, 22.768], [6.84, 3.904, 16.853], [3.637, 1.205, 15.807], [3.639, 7.438, 18.415], [5.533, 7.588, 20.758], [10.836, 5.836, 22.708], [5.533, 4.088, 20.759], [2.813, 4.089, 20.946], [10.836, 9.333, 22.71], [8.31, 5.278, 13.089], [4.769, 9.496, 17.174], [6.504, 7.555, 16.889], [3.878, 4.632, 17.972], [7.748, 5.817, 17.297], [8.887, 7.221, 18.047], [8.062, 7.591, 20.958], [8.026, 0.591, 18.532], [5.568, 3.709, 18.394], [8.075, 8.69, 14.832], [1.212, 7.659, 17.095], [5.693, 2.754, 13.932], [4.963, 2.26, 16.915], [4.157, 6.02, 12.76], [10.466, 7.335, 14.404], [6.874, 2.21, 19.118], [2.51, 9.864, 13.248], [3.417, 7.325, 15.968], [5.307, 8.053, 14.393], [0.323, 3.841, 14.339], [8.369, 5.994, 15.405], [8.808, 7.198, 14.12], [9.343, 3.858, 13.201], [5.506, 0.485, 15.051], [5.453, 5.464, 15.212], [2.732, 9.835, 15.066], [1.876, 8.294, 13.07], [4.328, 6.545, 14.554], [8.373, 2.928, 14.416]]}, "run_times": ["melt and quench of 2 cells with the learned potential PET-MAD, 64 runs (160 atoms): 2,167 to 4,503 s each on 4 vCPUs (AMD EPYC, Intel Xeon).", "r²SCAN relaxation, 128 runs (160 atoms): 120 to 863 s each on 16 vCPUs (AMD EPYC, Intel Xeon).", "HSE06 single point, 4 runs (160 atoms): 440 to 1,287 s each on 16 vCPUs (AMD EPYC, Intel Xeon)."]}